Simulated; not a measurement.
{"material": "amorphous SiO₂/largely crystalline HfO₂ with an oxide layer of 75% Ga and 25% Ti", "family": "dipole layers between amorphous silica and largely crystalline hafnia", "design": {"dopant": "Ga", "codopant": "Ti", "share": 25}, "added_cations_1e14_per_cm2": {"Ga": 5.44, "Ti": 1.81}, "method": "Learned potentials made this structure. NEP89 quenched the two films, and PET-MAD relaxed them, and then, with every mass set to 25 u, melted the middle of the stack at 5000 K, held it at 3200 K for 4.5 ps, cooled it to 1400 K in 9 ps and then to 100 K, and relaxed it. r²SCAN at 500 eV (PAW, Γ point, dipole correction) then relaxed it for up to 12 steps, towards 0.12 eV/Å. Atoms tagged 0 stayed where the potentials put them, and those tagged 2 moved as one body. The undoped stacks' and crystalline oxides' values were calculated beforehand in the DFT code, with the same PAW files. A threshold shift is the vacuum step of a blank, which is the same stack with a layer of HfO₂, less this stack's.", "check_against_measurements": "This method missed its check: for six elements, differences between mean shifts were 0.32 V off, where 0.25 was allowed and predicting no change gives 0.44. That supports a large change's direction, and not its size. The other quantities are unchecked. No measured shift was compared for Ga. Measured with Ti alone, in other stacks: about +0.25 V for 1 nm of its oxide (Maeng et al., Applied Physics Letters 96, 082905, 2010).", "limits": "There is no silicon channel, gate metal or fixed charge, and the layer was put at the interface by hand. The potentials have no explicit long-range electrostatics. PET-MAD's energies favour large dipoles more than r²SCAN's do, so it probably exaggerates differences between layers. The slab's free faces can set its gap. The melt's height is fixed by an assumed volume for each oxide, which the added thickness mostly repeats.", "note": "This is one small glass. Its step scatters from glass to glass by 0.6 to 1.2 V, depending on the layer, so only the mean of many is a prediction. A state's shares are as the DFT code divides it among the atoms, and another division would give other shares.", "zero_of_the_shifts": "The blank only adds HfO₂ to HfO₂, which should shift nothing, yet its vacuum step lies 0.26 ± 0.05 V from that of the stack with no layer, for an unknown cause. So the zero of these shifts is unsure by about that much, and those from the blank were mostly more negative than the measured ones.", "threshold_shift_of_all_cells_V": {"mean": 0.077, "standard_error": 0.066, "cells": 128, "mean_from_the_stack_with_no_layer": 0.342}, "r2SCAN": {"vacuum_step_hafnia_less_silica_eV": -1.919, "slab_gap_eV": 2.77, "highest_filled_state_shares": {"O": 0.94, "Si": 0.0, "Hf": 0.05, "Ga": 0.01, "Ti": 0.0}, "lowest_empty_state_shares": {"O": 0.18, "Si": 0.0, "Hf": 0.02, "Ga": 0.04, "Ti": 0.75}, "threshold_shift_V": 0.829, "largest_force_left_eV_per_angstrom": 0.079, "dopants": {"Ga": {"effective_coordination_number": 3.8, "oxygen_bond_angstrom": 1.863, "share_of_its_oxygens_on_Si": 0.37, "share_of_its_oxygens_on_Hf": 0.42}, "Ti": {"effective_coordination_number": 4.65, "oxygen_bond_angstrom": 1.894, "share_of_its_oxygens_on_Si": 0.3, "share_of_its_oxygens_on_Hf": 0.4}}, "Si_O_Si_bridges": 44, "oxygens_on_one_Si": 8, "O_O_bonds": 0}, "structure_from_the_learned_potentials": {"cell_angstrom": [10.5, 10.5, 29.0], "elements": "O O O Si O O Si Si O O O O O O Si O O Si Si O O O Si O O Si Si Si Si O O O Si Si O O O O O O O O O Si O Si O O O O O O Si Si Si O Si O Si O Si O O Si O Si Si O O O O O O O Hf Hf O O O Hf O O O Hf O Hf Hf O O O O Hf O Hf O O Hf O Hf O Hf O O Hf O Hf O O O O O O Hf O O O O Hf Hf Hf O O O O O Hf O Hf O O O Hf Hf Hf O O Hf O Hf O O O O O O O O O O O Ga Ti O Ga Ti O O O Ga O Ga Ga Ga O O", "tags": "010101000100110001111001111100000010100001110011001100111000000011110011212111122111122221111111211112222122122221112211222111121211211221221121111111111111111111111", "positions_angstrom": [[1.491, 1.993, 9.012], [2.452, 4.222, 10.465], [9.067, 2.102, 5.506], [4.81, 8.971, 11.77], [9.126, 8.83, 7.664], [3.089, 5.963, 12.297], [10.117, 4.784, 8.388], [3.852, 3.66, 6.675], [1.049, 8.034, 7.73], [5.187, 7.98, 10.553], [8.272, 7.332, 5.663], [5.706, 0.946, 8.233], [6.952, 2.06, 10.108], [0.595, 10.034, 9.187], [5.2, 6.271, 7.29], [8.322, 10.027, 5.468], [3.523, 3.583, 8.235], [0.863, 0.857, 10.06], [3.475, 4.48, 11.738], [9.301, 6.22, 11.885], [9.218, 9.01, 11.829], [2.605, 4.09, 5.763], [10.39, 8.672, 8.666], [1.936, 0.788, 11.321], [8.674, 3.534, 12.011], [8.347, 2.321, 13.053], [8.746, 10.444, 11.239], [9.822, 4.665, 11.65], [1.323, 4.971, 6.137], [8.034, 4.657, 5.86], [4.728, 7.453, 6.284], [4.507, 6.543, 8.737], [7.152, 0.854, 8.984], [3.943, 8.838, 6.58], [2.62, 7.673, 10.285], [4.949, 4.838, 6.585], [10.096, 4.608, 10.009], [9.481, 3.463, 7.684], [6.614, 1.457, 5.787], [8.233, 0.871, 7.765], [0.058, 4.29, 5.398], [7.736, 10.164, 9.978], [1.915, 1.93, 14.681], [3.969, 7.885, 9.41], [1.112, 4.947, 7.765], [1.286, 8.006, 6.118], [9.923, 1.016, 10.798], [3.858, 2.083, 10.178], [4.82, 10.1, 6.153], [6.773, 6.34, 7.551], [0.519, 4.386, 12.675], [10.128, 7.666, 9.884], [9.26, 3.594, 6.066], [5.319, 1.043, 6.643], [2.724, 3.007, 9.45], [5.975, 9.495, 12.758], [3.56, 0.988, 11.309], [9.29, 6.03, 7.748], [9.034, 8.709, 6.039], [0.013, 8.662, 5.39], [8.076, 6.075, 6.667], [2.578, 8.879, 5.729], [1.52, 6.485, 5.64], [8.101, 0.973, 6.142], [3.1, 3.426, 12.873], [2.509, 7.402, 11.882], [10.004, 7.629, 11.498], [0.962, 7.665, 12.261], [3.565, 8.89, 8.158], [4.25, 2.17, 6.247], [4.155, 10.096, 10.801], [8.105, 0.752, 12.496], [6.716, 5.46, 22.904], [9.845, 3.389, 18.645], [4.004, 5.697, 23.004], [4.357, 9.124, 19.36], [4.609, 7.385, 15.769], [10.416, 5.717, 17.911], [2.477, 5.58, 17.68], [4.12, 1.795, 23.043], [8.028, 0.346, 23.046], [2.092, 2.145, 17.35], [4.721, 1.391, 12.412], [9.086, 8.84, 19.267], [5.001, 2.239, 16.82], [6.785, 7.388, 22.218], [1.222, 3.653, 21.435], [5.082, 7.41, 23.437], [10.302, 3.578, 23.023], [7.82, 7.369, 18.729], [10.45, 8.685, 17.342], [1.024, 3.964, 17.748], [10.367, 10.449, 19.345], [1.487, 0.167, 17.96], [8.103, 1.364, 20.629], [2.278, 9.867, 15.972], [9.378, 9.168, 22.839], [2.339, 6.715, 20.002], [3.768, 5.36, 19.316], [7.455, 5.259, 17.484], [9.132, 1.569, 18.913], [7.844, 8.146, 23.61], [8.131, 6.27, 21.073], [8.994, 5.197, 22.598], [5.511, 2.044, 21.61], [6.213, 3.74, 18.006], [2.534, 2.204, 21.962], [4.714, 5.484, 21.189], [5.755, 0.156, 19.419], [2.15, 5.11, 22.441], [2.799, 0.087, 23.203], [8.303, 9.101, 21.129], [6.206, 3.966, 21.456], [1.869, 7.083, 15.889], [3.134, 9.376, 20.945], [10.277, 5.113, 20.943], [10.077, 6.857, 23.084], [3.993, 9.024, 22.673], [6.341, 6.971, 17.306], [6.186, 0.6, 17.362], [4.451, 3.745, 23.518], [5.312, 0.105, 23.164], [7.839, 3.384, 22.502], [9.34, 2.172, 14.276], [10.379, 7.423, 19.788], [8.832, 5.543, 19.225], [2.105, 4.052, 19.621], [9.205, 1.889, 22.38], [4.965, 7.238, 18.922], [0.026, 0.44, 22.991], [4.951, 3.722, 19.508], [8.693, 9.598, 16.02], [6.648, 0.204, 21.538], [1.262, 7.23, 18.264], [0.581, 3.856, 15.763], [2.697, 7.438, 22.899], [1.507, 0.308, 21.47], [4.945, 9.5, 17.334], [1.114, 6.915, 21.692], [5.619, 8.859, 21.27], [0.094, 1.976, 20.872], [7.396, 4.13, 19.793], [0.656, 8.884, 21.806], [2.513, 8.878, 18.357], [10.165, 0.95, 16.888], [5.046, 4.313, 11.371], [6.716, 2.485, 13.314], [10.053, 9.203, 14.664], [4.636, 0.157, 14.829], [7.152, 0.323, 15.449], [5.892, 2.723, 11.454], [3.4, 5.946, 16.067], [3.539, 8.423, 12.676], [0.979, 8.634, 15.529], [5.991, 0.548, 13.753], [7.485, 8.073, 16.121], [8.071, 10.174, 17.998], [7.432, 2.145, 17.885], [3.299, 2.418, 15.941], [3.213, 4.299, 15.351], [3.989, 9.174, 15.771], [1.652, 3.7, 13.943], [0.188, 2.031, 15.476], [4.894, 5.267, 17.299], [2.274, 0.752, 19.602]]}, "structure_after_r2SCAN": {"cell_angstrom": [10.5, 10.5, 29.0], "elements": "O O O Si O O Si Si O O O O O O Si O O Si Si O O O Si O O Si Si Si Si O O O Si Si O O O O O O O O O Si O Si O O O O O O Si Si Si O Si O Si O Si O O Si O Si Si O O O O O O O Hf Hf O O O Hf O O O Hf O Hf Hf O O O O Hf O Hf O O Hf O Hf O Hf O O Hf O Hf O O O O O O Hf O O O O Hf Hf Hf O O O O O Hf O Hf O O O Hf Hf Hf O O Hf O Hf O O O O O O O O O O O Ga Ti O Ga Ti O O O Ga O Ga Ga Ga O O", "tags": "010101000100110001111001111100000010100001110011001100111000000011110011212111122111122221111111211112222122122221112211222111121211211221221121111111111111111111111", "positions_angstrom": [[1.491, 1.993, 9.012], [2.371, 4.271, 10.408], [9.067, 2.102, 5.506], [4.709, 9.018, 11.772], [9.126, 8.83, 7.664], [2.982, 5.995, 12.289], [10.117, 4.784, 8.388], [3.852, 3.66, 6.675], [1.049, 8.034, 7.73], [5.12, 8.01, 10.58], [8.272, 7.332, 5.663], [5.706, 0.946, 8.233], [6.918, 2.086, 10.076], [0.574, 10.04, 9.194], [5.2, 6.271, 7.29], [8.322, 10.027, 5.468], [3.523, 3.583, 8.235], [0.801, 0.885, 10.033], [3.383, 4.526, 11.69], [9.133, 6.316, 11.84], [9.184, 9.093, 11.803], [2.605, 4.09, 5.763], [10.39, 8.672, 8.666], [1.842, 0.822, 11.313], [8.524, 3.638, 11.923], [8.143, 2.43, 12.946], [8.69, 10.517, 11.221], [9.662, 4.769, 11.592], [1.323, 4.971, 6.137], [8.034, 4.657, 5.86], [4.728, 7.453, 6.284], [4.507, 6.543, 8.737], [7.152, 0.854, 8.984], [3.943, 8.838, 6.58], [2.568, 7.658, 10.252], [4.949, 4.838, 6.585], [10.035, 4.663, 9.993], [9.481, 3.463, 7.684], [6.614, 1.457, 5.787], [8.233, 0.871, 7.765], [0.058, 4.29, 5.398], [7.685, 10.166, 9.978], [1.573, 2.162, 14.602], [3.939, 7.875, 9.405], [1.112, 4.947, 7.765], [1.286, 8.006, 6.118], [9.848, 1.083, 10.725], [3.807, 2.108, 10.148], [4.82, 10.1, 6.153], [6.773, 6.34, 7.551], [0.374, 4.545, 12.593], [10.102, 7.679, 9.88], [9.26, 3.594, 6.066], [5.319, 1.043, 6.643], [2.679, 3.043, 9.426], [5.817, 9.598, 12.788], [3.453, 1.01, 11.263], [9.29, 6.03, 7.748], [9.034, 8.709, 6.039], [0.013, 8.662, 5.39], [8.076, 6.075, 6.667], [2.578, 8.879, 5.729], [1.52, 6.485, 5.64], [8.101, 0.973, 6.142], [2.973, 3.457, 12.795], [2.415, 7.432, 11.849], [9.912, 7.688, 11.478], [0.869, 7.698, 12.248], [3.565, 8.89, 8.158], [4.25, 2.17, 6.247], [4.06, 10.122, 10.772], [8.016, 0.849, 12.429], [6.157, 5.789, 22.724], [9.317, 3.722, 18.467], [3.445, 6.026, 22.824], [3.866, 9.415, 19.207], [4.167, 7.662, 15.622], [9.916, 6.05, 17.747], [1.977, 5.908, 17.495], [3.561, 2.123, 22.863], [7.469, 0.674, 22.866], [1.632, 2.455, 17.227], [4.569, 1.463, 12.356], [8.581, 9.155, 19.136], [4.565, 2.528, 16.683], [6.226, 7.716, 22.038], [0.662, 3.982, 21.255], [4.523, 7.739, 23.257], [9.742, 3.906, 22.843], [7.32, 7.702, 18.55], [9.984, 9.01, 17.19], [0.513, 4.3, 17.604], [9.896, 10.738, 19.248], [1.01, 0.47, 17.831], [7.563, 1.68, 20.462], [1.866, 10.156, 15.806], [8.819, 9.496, 22.659], [1.818, 7.04, 19.829], [3.261, 5.681, 19.133], [6.955, 5.574, 17.315], [8.656, 1.887, 18.778], [7.285, 8.474, 23.43], [7.572, 6.599, 20.893], [8.435, 5.526, 22.418], [4.952, 2.373, 21.43], [5.73, 4.046, 17.851], [1.975, 2.532, 21.782], [4.155, 5.813, 21.009], [5.252, 0.466, 19.257], [1.59, 5.438, 22.261], [2.239, 0.415, 23.023], [7.744, 9.43, 20.949], [5.647, 4.294, 21.276], [1.436, 7.378, 15.673], [2.591, 9.703, 20.764], [9.719, 5.438, 20.767], [9.518, 7.186, 22.904], [3.434, 9.353, 22.493], [5.858, 7.288, 17.125], [5.752, 0.876, 17.213], [3.892, 4.073, 23.338], [4.753, 0.434, 22.984], [7.28, 3.713, 22.322], [9.022, 2.35, 14.241], [9.862, 7.725, 19.621], [8.312, 5.871, 19.046], [1.585, 4.392, 19.464], [8.646, 2.218, 22.2], [4.472, 7.528, 18.769], [-0.533, 0.768, 22.811], [4.433, 4.044, 19.333], [8.305, 9.858, 15.905], [6.089, 0.533, 21.358], [0.761, 7.551, 18.097], [0.191, 4.143, 15.649], [2.138, 7.766, 22.719], [0.948, 0.636, 21.29], [4.53, 9.739, 17.199], [0.554, 7.244, 21.512], [5.059, 9.187, 21.09], [-0.471, 2.318, 20.68], [6.868, 4.465, 19.631], [0.096, 9.212, 21.626], [2.036, 9.193, 18.195], [9.739, 1.269, 16.813], [4.944, 4.378, 11.296], [6.52, 2.586, 13.16], [9.637, 9.514, 14.513], [4.326, 0.382, 14.748], [6.821, 0.642, 15.36], [5.749, 2.769, 11.313], [2.947, 6.231, 15.894], [3.416, 8.472, 12.644], [0.59, 8.936, 15.304], [5.739, 0.701, 13.709], [7.043, 8.378, 15.959], [7.618, 10.483, 17.86], [6.938, 2.443, 17.778], [2.888, 2.693, 15.873], [2.801, 4.56, 15.18], [3.566, 9.444, 15.629], [1.501, 3.878, 13.801], [-0.136, 2.328, 15.41], [4.393, 5.568, 17.125], [1.772, 1.099, 19.453]]}, "run_times": ["melt and quench of 2 cells with the learned potential PET-MAD, 64 runs (165 atoms): 2,139 to 5,651 s each on 4 vCPUs (AMD EPYC, Intel Xeon).", "r²SCAN relaxation, 128 runs (165 atoms): 107 to 778 s each on 16 vCPUs (AMD EPYC, Intel Xeon).", "HSE06 single point, 4 runs (165 atoms): 545 to 797 s each on 16 vCPUs (AMD EPYC)."]}